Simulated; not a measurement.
{"formula": "C10H30N4NiO6", "space_group": "P-1", "property": "relaxed structure and formation energy", "method": {"name": "r²SCAN+rVV10", "program": "dft", "known_error": "On molecular and organic crystals with hydrogen in our tests, none with a Hubbard U, it put 14 formation energies 0.1 eV per atom below their measured enthalpies, and made volumes 5% too small, on average. Its competing phases and elements may have used any of our builds. Put on one zero, their energies agreed within 0.13 meV per atom in nine of ten, but about one magnetic run in fifty ended in another state."}, "notes": ["The hull is built from a list of measured and predicted phases of these elements, in the same method. Most of those were relaxed by a learned potential and then loosely by DFT, which in a few left the potential's cell as it was.", "In our tests the cohesive energies of 22 transition metals missed by 0.4 eV per atom on average, and a compound carries its elements' errors in proportion.", "The formation energy leaves out zero-point energy, which matters with so much hydrogen, and in our tests those of compounds rich in N–H bonds lay 0.06 to 0.19 eV per atom below their measured enthalpies.", "The cohesive energy is relative to free atoms, and not to free molecules.", "An organic compound can lie far above the hull and still keep, since its bonds change only over high barriers.", "The groups are judged by their atoms' distances, and leave out bonds to metals.", "A label such as N1 counts that element's sites, in the structure's order.", "The formation energy is relative to N₂ molecules, H₂ molecules, ferromagnetic fcc Ni, graphite and O₂ molecules.", "Our list of phases has no other structure of this formula, so none was compared.", "Without a U, the gap in r²SCAN+rVV10 of a compound with moments on an open d shell can be several times too narrow.", "r²SCAN+rVV10 can choose the wrong magnetic order, or give one to a crystal that really has none."], "caution": "Some of these results are doubtful; see the notes after them.", "structure": {"cell": {"a": 6.469, "b": 7.522, "c": 8.707, "alpha": 73.86, "beta": 82.07, "gamma": 77.2}, "sites": [["N", "2i", 0.1551, 0.2118, 0.8521], ["N", "2i", 0.2224, 0.9319, 0.1728], ["H", "2i", -0.0022, 0.3309, 0.1577], ["H", "2i", 0.0152, 0.2908, 0.4732], ["H", "2i", 0.0384, 0.0317, 0.3572], ["H", "2i", 0.0639, 0.3382, 0.8647], ["H", "2i", 0.1195, 0.6111, 0.3709], ["H", "2i", 0.2332, 0.3535, 0.1372], ["H", "2i", 0.2729, 0.8706, 0.4197], ["H", "2i", 0.2773, 0.3354, 0.6167], ["H", "2i", 0.2879, 0.0897, 0.6628], ["H", "2i", 0.2963, 0.201, 0.8962], ["H", "2i", 0.3159, 0.0312, 0.1457], ["H", "2i", 0.3195, 0.8136, 0.1509], ["H", "2i", 0.2994, 0.6218, 0.6733], ["H", "2i", 0.4363, 0.3336, 0.3438], ["H", "2i", 0.4914, 0.4724, 0.804], ["Ni", "1a", 0, 0, 0], ["C", "2i", 0.0196, 0.7396, 0.3964], ["C", "2i", 0.1417, 0.9003, 0.3429], ["C", "2i", 0.1896, 0.2228, 0.6792], ["C", "2i", 0.3681, 0.7352, 0.8598], ["C", "2i", 0.4327, 0.6179, 0.7388], ["O", "2i", 0.0928, 0.4004, 0.1853], ["O", "2i", 0.1715, 0.7977, 0.8845], ["O", "2i", 0.4883, 0.2367, 0.0708]], "relaxed_in": "r²SCAN+rVV10", "before_relaxation": {"source": "a measured one from the Crystallography Open Database", "space_group": "P-1", "cell": {"a": 6.627, "b": 7.816, "c": 8.912, "alpha": 73.93, "beta": 80.8, "gamma": 75.32}, "sites": [["N", "2i", 0.1533, 0.2028, 0.8551], ["N", "2i", 0.2158, 0.9299, 0.1691], ["H", "2i", 0.001, 0.339, 0.173], ["H", "2i", 0.0085, 0.2894, 0.5009], ["H", "2i", 0.0437, 0.0038, 0.3579], ["H", "2i", 0.073, 0.3, 0.865], ["H", "2i", 0.1101, 0.6333, 0.3572], ["H", "2i", 0.189, 0.364, 0.144], ["H", "2i", 0.2537, 0.862, 0.3995], ["H", "2i", 0.2579, 0.316, 0.6342], ["H", "2i", 0.2714, 0.1061, 0.6647], ["H", "2i", 0.274, 0.184, 0.89], ["H", "2i", 0.293, 0.004, 0.145], ["H", "2i", 0.293, 0.835, 0.152], ["H", "2i", 0.3242, 0.6311, 0.6906], ["H", "2i", 0.4443, 0.3474, 0.3227], ["H", "2i", 0.4798, 0.4948, 0.8076], ["Ni", "1a", 0, 0, 0], ["C", "2i", 0.0196, 0.7404, 0.3857], ["C", "2i", 0.1366, 0.8935, 0.3368], ["C", "2i", 0.1844, 0.2191, 0.6847], ["C", "2i", 0.3734, 0.7432, 0.8599], ["C", "2i", 0.4393, 0.6191, 0.7487], ["O", "2i", 0.0788, 0.3937, 0.1862], ["O", "2i", 0.1792, 0.7986, 0.8882], ["O", "2i", 0.4886, 0.2172, 0.0841]]}}, "values": {"formation_energy_eV_per_atom": -0.475, "energy_above_hull_meV_per_atom": 59, "cohesive_energy_eV_per_atom": 4.17, "band_gap_eV": 2.85, "gap_is_direct": false, "least_direct_gap_eV": 3.53, "density_g_per_cm3": 1.52, "volume_Å3_per_atom": 7.75, "magnetic_order": "ferromagnetic", "kind_of_order_is_decided_in_this_method": false, "net_moment_μB_per_formula_unit": 2.0, "covalent_groups_of_non_metals_per_formula_unit": {"C3H10N2": 2, "H2O": 2, "C2H3O2": 2}, "dimensions_of_bonding": 0, "is_polar": false, "nearest_neighbours_Å": {"H–O": 0.98, "N–H": 1.02, "H–C": 1.09, "C–O": 1.26, "Ni–O": 2.09}, "neighbours": {"N1 and N2": "2 H at 1.02 to 1.03 Å (105 to 106° apart), 1 C at 1.47 Å and 1 Ni at 2.10 to 2.11 Å (C–N–Ni 118°)", "H1": "1 O at 0.98 Å, facing 1 O at 1.75 Å (O–H···O 178°)", "H2, H3, H5, H7, H8, H9, H13, H14 and H15": "1 C at 1.09 to 1.10 Å", "H4": "1 N at 1.03 Å, facing 1 O at 1.96 Å (N–H···O 162°)", "H6": "1 O at 0.98 Å, facing 1 O at 1.79 Å (O–H···O 172°)", "H10, H11 and H12": "1 N at 1.02 Å, facing 1 O at 2.01 to 2.23 Å (N–H···O 131 to 174°)", "Ni": "2 O at 2.09 Å and 4 N (2 at 2.10 and 2 at 2.11 Å) [NiO₂N₄ octahedron]", "C1": "2 H at 1.09 and 1.10 Å (107° apart) and 2 C at 1.52 Å (C–C–C 115°)", "C2 and C3": "2 H at 1.09 to 1.10 Å (107° apart), 1 N at 1.47 Å and 1 C at 1.52 Å (N–C–C 112°)", "C4": "2 O at 1.26 and 1.27 Å (124° apart) and 1 C at 1.51 Å", "C5": "3 H at 1.09 Å and 1 C at 1.51 Å", "O1": "2 H at 0.98 Å (104° apart)", "O2": "1 C at 1.27 Å and 1 Ni at 2.09 Å (C–O–Ni 133°)", "O3": "1 C at 1.26 Å"}, "lowest_mixture_of_other_formulas": [{"formula": "NH3·H2O", "space_group": "Pbca", "share_of_atoms": 0.549, "formation_energy_eV_per_atom": -0.675}, {"formula": "C", "share_of_atoms": 0.167}, {"formula": "CH4", "space_group": "I-43m", "share_of_atoms": 0.147, "formation_energy_eV_per_atom": -0.258, "structure_is_from": "the Materials Project"}, {"formula": "H2O", "space_group": "R-3", "share_of_atoms": 0.118, "formation_energy_eV_per_atom": -1.067, "structure_is_from": "the Materials Project"}, {"formula": "Ni", "share_of_atoms": 0.02}], "energy_above_that_mixture_meV_per_atom": 59}, "measured": ["Measured at 296 K: a = 6.627 Å, b = 7.816 Å, c = 8.912 Å, α = 73.93°, β = 80.80° and γ = 75.32° (Acta Crystallographica E, 2010; COD 2225697). The relaxed volume is 7.4% smaller. In the measured cell, the relaxed fractional coordinates put every atom but H within 0.17 Å of its measured place, and every H within 0.30 Å. A measured place of H is often rough, above all where it was found with X-rays, which hardly see H and put it too near the atom that it is bonded to."], "notes_on_the_results": {"notes": ["DFT reaches this structure both by itself and after a learned potential has taken the relaxation's first steps. No distortion of lower symmetry was looked for, except any that an order of spins or orbitals brings, so the crystal may be unstable against one.", "Another state ties with parallel spins, which are shown by convention.", "The lowest orders that were compared lie within 1 meV per magnetic atom of each other, so in this method the crystal would order only below about 10 K, if at all, unless other pairs of spins couple more strongly.", "Its volume ends 7% smaller than in the measured structure from which it began. The calculation leaves out thermal and zero-point expansion.", "The strongest bonds, judged by their lengths, form separate NiC₁₀O₄N₄H₂₆ and H₂O groups, and the shortest contact between those is H–O at 1.75 Å. Between atoms other than H it is O–O at 2.73 Å.", "The magnetic order is undecided, since the lowest states are too close to rank with confidence.", "The band gap runs from the top of the valence bands at the zone-boundary point k = (0, 0.5, 0.5) in the majority spin to the bottom of the conduction bands at Γ in the other. The least direct gap within one spin lies at the zone-boundary point k = (0, 0.5, 0.5). Here k is in the reciprocal axes of the conventional cell."]}, "run_times": {"relaxation_and_ground_state": ["The learned potential PET-OMat, first guess at the structure, which DFT may not use (51 atoms): 30 s on 4 vCPUs (AMD EPYC).", "r²SCAN+rVV10 single point, 19 runs: from 6 s (51 atoms, 24 k-points, spin-polarised, light settings) to 37 s (51 atoms, 120 k-points, spin-polarised) on 16 vCPUs (AMD EPYC), summing to 3.6 min.", "r²SCAN+rVV10 relaxation, 6 runs (spin-polarised): from 29 s (51 atoms, 100 k-points, 2 steps) to 47 s (102 atoms, 60 k-points, 2 steps) on 16 vCPUs (AMD EPYC), summing to 3.6 min.", "r²SCAN+rVV10 single point with band energies, 2 runs (51 atoms, 120 k-points, spin-polarised): 38 s (bands at 53 k-points) and 61 s (bands at 116 k-points) on 16 vCPUs (AMD EPYC).", "Together these used 2.4 vCPU-hours."]}}